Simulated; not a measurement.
{"formula": "TiNiGa", "space_group": "P-62m", "property": "altermagnetism and spin splitting", "method": {"name": "r²SCAN", "program": "dft", "known_error": "Its classing of a given order agreed with a second analysis for all 137 antiferromagnets in our tests, so it is as sure as the calculated order and structure."}, "caution": "The crystal's structure or ground state is in some doubt; see the notes after the results.", "values": {"is_altermagnet": false, "largest_spin_moment_within_a_sphere_μB": 0.25}, "structure": {"cell": {"a": 6.755, "c": 3.102}, "sites": [["Ti", "3f", 0.3927, 0, 0], ["Ni", "1a", 0, 0, 0], ["Ni", "2d", "1/3", "2/3", 0.5], ["Ga", "3g", 0.727, 0, 0.5]], "relaxed_in": "r²SCAN", "starting_structure": "a measured one from the Crystallography Open Database"}, "ground_state": {"method": "r²SCAN", "program": "dft", "energy_above_hull_meV_per_atom": 0, "magnetic_order": "antiferromagnetic", "kind_of_order_is_decided_in_this_method": false}, "notes_on_the_results": {"notes": ["In the calculated order, spins are parallel out to 6.20 Å, and opposed in 2/3 of the Ti–Ti pairs at 6.76 Å and in 2/3 at 7.43 Å. The real crystal's pattern can be another.", "It isn't an altermagnet, since a translation takes one spin's atoms to the other's, which makes the two spins' bands the same at every k-point. None of the orders that were searched is one.", "The remaining notes are on the crystal's structure and ground state.", "Learned potentials relaxed some other structures of this formula and put them higher, and DFT didn't calculate them, so one may still be lower.", "The magnetic order is undecided, since the lowest states are too close to rank with confidence. DFT often gives a metal weak moments that the real one lacks, so this one's may not be real.", "In its magnetic order, a distortion shifts atoms by up to 0.02 Å, which is averaged out in the structure that is given."]}}